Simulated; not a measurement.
{"formula": "ZrZnSi", "space_group": "P-6m2", "property": "plasma frequency and Fermi velocity", "method": {"name": "r²SCAN", "program": "The DFT code and BoltzTraP2 26.3.1", "known_error": "In our tests on 28 metals, its plasma frequencies missed the measured ones by 13% in the median and were mostly too high, most of all in the magnets Fe and FeSn, at 1.7 and 2.6 times the measured."}, "notes": ["BoltzTraP2 interpolated the bands from 728 irreducible k-points. The sums over the Fermi surface are at 300 K, without spin–orbit coupling. The plasma frequency is Drude's, unscreened. All electrons are taken to have one mean free path λ, which isn't calculated. Correlations that make electrons heavier are left out."], "values": {"plasma_frequency_eV": 2.37, "rms_fermi_velocity_1e5_m_per_s": 5.28, "resistivity_times_mean_free_path_1e-16_ohm_m2": 47.9, "lowest_plasma_frequency_eV": 2.24, "highest_plasma_frequency_eV": 2.6, "resistivity_times_mean_free_path_along_best_axis_1e-16_ohm_m2": 41.1, "resistivity_times_mean_free_path_along_worst_axis_1e-16_ohm_m2": 52.2}, "structure": {"cell": {"a": 3.974, "c": 3.639}, "sites": [["Zr", "1a", 0, 0, 0], ["Zn", "1d", "1/3", "2/3", 0.5], ["Si", "1f", "2/3", "1/3", 0.5]], "relaxed_in": "r²SCAN", "starting_structure": "a calculated one from the Alexandria database"}, "ground_state": {"method": "r²SCAN", "program": "dft", "energy_above_hull_meV_per_atom": 63, "magnetic_order": "none"}, "notes_on_the_results": {"notes": ["The plasma frequency is 2.24 eV in the ab plane and 2.60 along c, with a root mean square of 2.37. On their own k-mesh, these sums have 0.13 states per eV and atom at the Fermi level.", "The resistivity times λ is 52.2 × 10⁻¹⁶ Ω m² in the ab plane and 41.1 along c, with a harmonic mean of 47.9."]}, "run_times": {"this_property": ["r²SCAN single point with band energies, 5 runs (3 atoms, 1,100 k-points): from 14 s (bands at 133 k-points) to 30 s (bands at 320 k-points) on 4 vCPUs (Intel Xeon), summing to 98 s.", "BoltzTraP2, band interpolation and Boltzmann transport, 3 runs (3 atoms): from 5 s (2 bands, 133 irreducible k-points) to 7 s (4 bands, 330 irreducible k-points) on 4 vCPUs (AMD EPYC), summing to 18 s.", "Together these used 7.7 vCPU-minutes."]}}